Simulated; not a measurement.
{"formula": "Y3TaO7", "space_group": "Cmcm", "property": "spin–orbit splittings at the band edges", "method": {"name": "r²SCAN with spin–orbit coupling", "program": "dft", "known_error": "In our tests on 11 semiconductors with no atom heavier than tellurium, r²SCAN's split-off energies were typically 5% under the measured ones (in Carrier and Wei, arXiv:cond-mat/0403409), while its gaps are usually too narrow, and its spin splittings have had only one test against measurement (Sakano et al., arXiv:1205.3005)."}, "notes": ["The bands, and so the gap, were made self-consistent with spin–orbit coupling, with no atom moved.", "The crystal has an inversion, which with time reversal keeps every level twofold, so no band's spins are split.", "Coordinates of k are in the reciprocal axes of the conventional cell.", "The remaining notes are on the crystal's structure and ground state.", "In a wide-gap oxide of Ti, V, Nb, Ta, Mo or W, the gap in r²SCAN is typically 0 to 15% below the measured edge of absorption, by our tests.", "With spin–orbit coupling a gap in r²SCAN is usually too narrow, so it needn't be nearer the real one than the gap without."], "values": {"r²SCAN_gap_without_the_coupling_eV": 4.06, "r²SCAN_gap_with_the_coupling_eV": 3.95, "valence_top_at": "zone-boundary point k = (0, 1, 0)", "conduction_bottom_at": "Γ", "valence_spin_splitting_meV": 0, "valence_spin_splitting_coefficient_α_eV_Å": 0, "conduction_spin_splitting_meV": 0, "conduction_spin_splitting_coefficient_α_eV_Å": 0}, "structure": {"cell": {"a": 7.405, "b": 10.488, "c": 7.466}, "sites": [["Y", "4a", 0, 0, 0], ["Y", "8g", 0.2329, 0.267, 0.25], ["Ta", "4b", 0, 0.5, 0], ["O", "4c", 0, 0.1379, 0.25], ["O", "4c", 0, 0.4342, 0.25], ["O", "4c", 0, 0.8709, 0.25], ["O", "16h", 0.1968, 0.3754, 0.532]], "relaxed_in": "r²SCAN", "starting_structure": "a calculated one from the Materials Project"}, "ground_state": {"method": "r²SCAN", "program": "dft", "energy_above_hull_meV_per_atom": 0, "magnetic_order": "none"}, "notes_on_the_results": {"notes": ["Without the coupling, the conduction edge at Γ has three levels within 200 meV. With it, the second pair of levels there lies 150 meV higher than the first, and the third 357 meV higher. The closest fit to one threefold level has a split-off energy of 210 meV. That doesn't count as a value, since the fit misses one of the levels by 30 meV.", "Without the coupling, the valence edge isn't a threefold level that lies clear of the other bands, so it gets no split-off energy."]}, "run_times": {"this_property": ["r²SCAN+SOC single point with band energies (22 atoms, 36 k-points, with a search for the band edges): 7.1 min on 16 vCPUs (AMD EPYC)."]}}